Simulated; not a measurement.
{"formula": "Ti3Al", "space_group": "Pmmn", "property": "dilute substitutional solute", "of": {"solute": "Si"}, "method": {"name": "r²SCAN supercell, relaxed in a fixed cell and corrected for its strain", "program": "dft", "known_error": "In pure non-magnetic metals, plain r²SCAN missed 22 measured heats of solution by 0.13 eV on average and up to 0.5, 32 changes of volume by 0.6 Å³ and up to 3.8, with transition metals' the worst, and 18 bindings with a vacancy by 0.07 eV and up to 0.2, and all three heats at saturation were 0.3 to 0.7 eV too high; no compound was checked; no magnet was checked in this functional."}, "notes": ["One atom of Si took the place of one of Al or Ti in an antiferromagnetic supercell of 64 atoms that repeats every 10.8 Å, and the atoms were relaxed in the fixed cell. Each of three unlike sites was calculated.", "An element's sites are numbered in the order in which the structure lists them."], "caution": "The crystal's structure or ground state is in some doubt; see the notes after the results.", "values": {"replaces": "Al", "heat_of_solution_from_its_element_eV": -1.82, "chemical_potential_of_the_replaced_atom_for_that_heat_from_its_element_eV": -1.13, "heat_of_solution_at_saturation_eV": 0.32, "change_of_volume_Å3_per_solute_atom": -5.7}, "structure": {"origin_choice": 2, "cell": {"a": 4.642, "b": 5.589, "c": 5.149}, "sites": [["Ti", "2a", 0.25, 0.25, 0.1387], ["Ti", "4e", 0.25, 0.0024, 0.6524], ["Al", "2b", 0.25, 0.75, 0.1644]], "relaxed_in": "r²SCAN", "starting_structure": "a calculated one from the Open Quantum Materials Database"}, "ground_state": {"method": "r²SCAN", "program": "dft", "energy_above_hull_meV_per_atom": 13, "magnetic_order": "antiferromagnetic"}, "notes_on_the_results": {"notes": ["Its heat of solution on Al is −1.82 eV, counted from Si (space group Fd-3m), so dissolving it gives off heat. That is for the growth of the host that favours the solute most, with a chemical potential, counted from the element at 0 K, of −1.13 eV for Al, in equilibrium with elemental Ti. The heat would be −0.83 eV on Ti2 and −0.34 eV on Ti1, in the growth that favours each. So those differences needn't be site preferences. The Si prefers the site of Al to that of Ti2 by 1.10 eV where the host is grown poorest in Al, and the site of Al to that of Ti2 by 0.65 eV where it is poorest in Ti. At saturation the heat on Al is 0.32 eV, with chemical potentials, counted from the elements at 0 K, of −2.14 eV for Si and −1.13 eV for Al, in equilibrium with elemental Ti and solid Ti₅Si₃ from the Materials Project. The higher the heat at saturation, the less dissolves.", "With the Si on Al, relaxing moves the nearest atoms: 12 Ti by 0.04 Å inwards on average. The Si ends 0.02 Å off the site, and as nearest neighbours has 12 Ti at 2.75 to 2.99 Å. By the cell's stress and the host's bulk modulus, each atom of Si would shrink the crystal by 5.7 Å³, or 34% of a mean atom's volume. The Si itself has next to no moment. The cell has a net moment of 0.88 μB.", "On Ti2 the Si would change the volume by −6.6 Å³, and has 8 Ti at 2.67 to 3.03 Å and 4 Al at 2.86 to 3.03 Å. On Ti1 it would change the volume by −5.9 Å³, and has 4 Al at 2.80 to 2.87 Å and 8 Ti at 2.83 Å.", "No site between the atoms was calculated. Each cell was relaxed again after the Si had been pushed 0.3 Å off its place, so that no symmetry could hold it. That gained no more than 0.02 eV. A lower form may still have been missed. Zero-point motion and the entropy of vibrations are left out.", "The remaining notes are on the crystal's structure and ground state.", "The crystal lies 13 meV per atom above another structure of this formula, one from the Materials Project in space group P6_3/mmc.", "DFT often gives a metal weak moments that the real one lacks, so this one's may not be real."]}, "run_times": {"this_property": ["Choice of a supercell: 2 s on 16 vCPUs (Intel Xeon).", "r²SCAN single point, 6 runs (spin-polarised): from 41 s (8 atoms, 1,512 k-points) to 13 min (64 atoms, 189 k-points) on 16 vCPUs, summing to 34 min.", "r²SCAN relaxation in a fixed cell, 9 runs (64 atoms, 16 k-points, spin-polarised): from 1.8 min (4 steps) to 5.7 min (5 steps) on 16 vCPUs, summing to 25 min.", "Together these used 16 vCPU-hours.", "Its runs, timed or not, include those on the perfect crystal, but not any shared ones behind its elements' energies and its competing phases."]}}